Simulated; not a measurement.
{"molecule": "Ir(SiH3)", "what": "The cross section and rate for the ionisation of (silyl)iridium by electrons, with its polarisability, in the gas", "formula": "H3IrSi", "ligands": {"SiH3": "silyl"}, "about": "Each species is calculated as one molecule in vacuum, in its lowest form found. Molecules are chosen to fill series, and some have never been made.", "series": ["The ions of M(SiH3), in the gas", "The ions of IrX, in the gas", "The ions of Ir(SiH3)(CO)ₙ, in the gas"], "method": {"structure": "The lowest form found of the neutral, a triplet, from starts that the learned potential OrbMol-v2 proposed. It was relaxed in ωB97X-D3(BJ), in PySCF.", "cross_section": "The binary-encounter-Bethe (BEB) model of Kim and Rudd (Phys. Rev. A 50, 3954), a formula with no fitted constant, on the binding and kinetic energies of Hartree–Fock orbitals from PySCF 2.15.1. Those are in def2-TZVP. The level with the largest share (99%) of the orbital that ωB97X-D3(BJ)'s ion lacks is moved to ωB97M-V's vertical ionisation energy, as is any that lies above that, and the others keep Hartree–Fock's energies, which are often too deep. The rates depend strongly on those levels, so they're rougher than the peak. It's the total over all the ions that a collision gives, but leaves out excitation followed by autoionisation. Orbitals of like energies are listed together. Atoms beyond Ne have that basis uncontracted, and SBKJC core potentials, after Huo and Kim (Chem. Phys. Lett. 319, 576). Ionisation from those cores is left out.", "on_G₀W₀'s_levels": "The same sum, on ωB97X-D3(BJ)'s orbitals in that basis, with their binding energies from PySCF's G₀W₀ (density-fitted, by analytic continuation), and with no level moved. Each estimates a band of the photoelectron spectrum, without spin–orbit coupling, though beyond about 20 eV a real band often breaks up into satellites. Levels that DFT puts deeper than 40 eV only keep DFT's energies, and are marked so. A level's make-up is Löwdin's, in the free atoms' orbitals. Each spin has levels of its own, which only roughly stand for the ion's multiplets.", "dipole_and_polarisability": "ωB97M-V without its VV10 term, in PySCF, with all electrons in x2c-TZVPPall and diffuse functions. The polarisability is the electronic part alone, from the dipole in small static fields."}, "checks_against_measurements": ["On 1 measured peak cross section of a transition metal's compound, BEB on Hartree–Fock's levels is off by 0.30 Å² (2.0%), but that is too few to judge. BEB on G₀W₀'s levels is off by 9.7%.", "The rates, and the cross sections away from the peak, aren't checked.", "On 23 measured first photoelectron bands of transition metals' compounds (mostly closed shells), G₀W₀ is off by a mean of 0.25 eV (2.6%) and at most 0.7 eV, which passes the limit of 5% that was set beforehand. Their deeper levels aren't checked.", "On 16 measured polarisabilities (of hydrides, halides, three metallocenes and OsO4), ωB97M-V is off by a mean of 0.31 Å³ (3.6%), which passes the limit of 6% that was set beforehand, as do its trends. It had no case like this one, so this counts as unchecked."], "vertical_ionisation_energy_eV": {"ωB97M-V": 8.62, "PBE0-D3(BJ)": 8.61, "r²SCAN-D4": 8.61, "B2GP-PLYP-D3(BJ)": 8.69, "CCSD(T)": 8.66}, "Hartree–Fock_orbitals_[binding_eV,kinetic_eV,electrons]": [[9.0, 17.3, 1], [9.8, 53.9, 3, "moved to the ionisation energy"], [10.4, 22.3, 1], [10.8, 49.0, 2], [11.2, 56.9, 1], [12.1, 48.2, 1], [12.1, 57.1, 1], [12.7, 16.9, 2], [12.7, 22.0, 2], [18.8, 9.8, 2], [63.7, 60.4, 3], [66.9, 59.5, 3], [111.4, 45.8, 1], [113.8, 45.3, 1]], "BEB_cross_section_Å²": {"10 eV": 0.394, "12 eV": 1.28, "15 eV": 3.29, "20 eV": 6.14, "30 eV": 9.55, "50 eV": 11.6, "70 eV": 11.7, "100 eV": 11.1, "200 eV": 8.5, "500 eV": 4.89, "1000 eV": 2.94}, "its_peak": {"eV": 61, "Å²": 11.8}, "BEB_rate_coefficient_for_Maxwellian_electrons_m³_per_s": {"kT = 2 eV": {"value": 6.6e-16, "with_the_methods'_highest_and_lowest_ionisation_energies": [6.4e-16, 6.6e-16]}, "kT = 3 eV": {"value": 4.4e-15, "with_the_methods'_highest_and_lowest_ionisation_energies": [4.3e-15, 4.4e-15]}, "kT = 5 eV": {"value": 2.4e-14, "with_the_methods'_highest_and_lowest_ionisation_energies": [2.3e-14, 2.4e-14]}, "kT = 10 eV": {"value": 1e-13, "with_the_methods'_highest_and_lowest_ionisation_energies": [1e-13, 1e-13]}}, "on_G₀W₀'s_levels": {"G₀W₀_levels_[binding_eV,kinetic_eV,electrons,make-up]": [[8.4, 55.4, 1, "98% Ir 5d"], [8.7, 52.0, 2, "90% Ir 5d"], [9.4, 23.2, 1, "58% Ir 6s, 20% Ir 5d"], [9.4, 51.5, 2, "86% Ir 5d"], [9.6, 55.8, 1, "99% Ir 5d"], [10.3, 57.2, 1, "100% Ir 5d"], [10.4, 25.8, 1, "41% Si 3p, 27% Ir 5d"], [10.9, 41.4, 1, "65% Ir 5d, 22% Si 3p"], [12.1, 17.2, 4, "50% H 1s, 38% Si 3p"], [17.3, 9.8, 2, "52% Si 3s, 40% H 1s"], [57.9, 60.7, 3, "100% Ir 5p", "DFT's"], [59.2, 60.3, 3, "100% Ir 5p", "DFT's"], [101.7, 46.7, 2, "99% Ir 5s", "DFT's"]], "BEB_cross_section_Å²": {"10 eV": 0.431, "12 eV": 1.6, "15 eV": 3.96, "20 eV": 7.1, "30 eV": 10.7, "50 eV": 12.8, "70 eV": 12.9, "100 eV": 12.1, "200 eV": 9.22, "500 eV": 5.28, "1000 eV": 3.17}, "its_peak": {"eV": 60, "Å²": 13.0}, "BEB_rate_coefficient_for_Maxwellian_electrons_m³_per_s": {"kT = 2 eV": 7.9e-16, "kT = 3 eV": 5.2e-15, "kT = 5 eV": 2.7e-14, "kT = 10 eV": 1.2e-13}, "agreement": "Its first level, at 8.44 eV, is 3% below ωB97M-V's vertical ionisation energy without its spin–orbit shift. Its peak is 10% above that on Hartree–Fock's levels, and its rate at kT = 3 eV is 19% above theirs."}, "in_ωB97M-V": {"dipole_moment_D": 2.6, "mean_polarisability_Å³": 10.5}, "atoms_in_ωB97X-D3(BJ)_Å": "Ir 0.000 0.000 0.000; Si -0.802 1.310 -1.697; H -0.719 2.762 -1.361; H -0.029 1.115 -2.960; H -2.231 1.020 -2.014", "run_times": ["ωB97X-D3(BJ) relaxations of a neutral species, with its vibrations, and its single points in four functionals and with spin–orbit coupling, and its ions at that structure, its Hartree–Fock orbitals and its dipole in small fields, in PySCF (5 atoms): 561 s on 4 vCPUs (AMD EPYC).", "ωB97X-D3(BJ) single points of a neutral and its cation, with the neutral's Hartree–Fock orbitals and G0W0 levels, in PySCF (5 atoms): 18 s on 4 vCPUs (AMD EPYC)."]}